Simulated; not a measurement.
{"what": "Modifying a surface, as before an etch: added HCl, on a rearranged form of bare β-Si₃N₄(0001)", "coverage": "2 HCl molecules in the cell, which is 1.3 per nm², or 2/3 for each (1×1) cell of the unreconstructed face", "series": "The coverage changes, through 1, 2, 4, 7, 9 and 14 in the cell.", "method": "Plane-wave PAW DFT in our DFT code, with a smooth cutoff centred on 570 eV, a Γ-centred 2×2 mesh, a dipole correction, and Gaussian smearing of 0.02 eV, extrapolated to zero. Slabs and gases were relaxed in r²SCAN+rVV10. RPBE, rev-vdW-DF2 and HSE06 are single points on the r²SCAN+rVV10 structures and lattice, and of those only rev-vdW-DF2 has dispersion. The cell keeps the untreated lattice, so a modified layer can be strained. Energies have no zero-point, thermal or spin–orbit terms, and none is a barrier. Each slab's energy had a search for lower electronic states, spin-polarised ones included (a lighter one in HSE06). Each gas is the lowest of a few shapes, in each functional's own lowest spin, which needn't be the measured ground state.", "starting_surface": "H₁₈N₆₀Si₄₅, over 149.9 Å². The slab was cut from the bulk crystal, with five atomic planes. Its lowest layers are held at the bulk's places, and their cut bonds are capped with H. Its top was annealed with the learned potential PET-MAD-S 1.6, and r²SCAN+rVV10 then chose among several forms. This is the cleaved face, whose threefold Si and twofold N atoms have states in the gap. The crystal's own narrow channels run straight through the slab, to its held back. All that, and any count in its name, describes the surface as it was first made. A further search with nothing added, on learned potentials and then in DFT, found a rearranged form, which is the start here. Its energy against the first, in eV a cell, is -1.51 in r²SCAN+rVV10, -1.93 in RPBE and -1.71 in rev-vdW-DF2. Back bonds broken: 3 Si–N. New ones: 9 Si–N. Pairs of tetrahedra that share an edge, which may be unusually reactive: 9, against 0 at first. Atoms other than H, N, O, S and halogens that lie over 1.2 Å from the first places that they best match: 3 Si (up to 2.2 Å). A real surface needn't have this form.", "search": "Basin hopping with short anneals, on the learned potentials PET-MAD-XS and PET-MAD-S (1.6), which have no spin, tried 4,686 structures, with the added atoms on the surface, in its bonds and beneath it. The lowest from a search that began on the surface as it was first made was a start and a candidate too. The lowest structures with other added elements were also tried here, first on a learned potential. The surface's own atoms could move, but none was added or lost. A structure didn't count if a molecule had come off (but for a hydride that hydrogen bonds hold), if two like added atoms had bonded, if one lay among the held atoms, or if it stood over 6 Å above the starting top. DFT calculated 14 of them and relaxed 2, with PET-MAD-S choosing the optimiser's steps. The lowest in this cell needn't be the real surface's form, nor one that it can reach.", "known_errors": "This surface's values haven't been checked against measurements. On elemental metals, r²SCAN+rVV10 overbound 14 measured adatoms by a mean 12% of their bonds (0.41 eV), and RPBE erred by 5%. Against nine measured enthalpies of reactions among main-group gases, the bare electronic energies were off by a mean 2% (0.16 eV) in r²SCAN+rVV10, 8% in RPBE, 5% in rev-vdW-DF2 and 2% in HSE06. Against four of tungsten's fluorides, which also lack spin–orbit coupling, r²SCAN+rVV10 overbound by a mean 7% (0.9 eV). Removal energies haven't been checked against measurements, and aren't etch rates. They can jump by several eV between coverages, with how well the hole heals. Of about 1,600 whose remaining atoms another calculation also reached, a fifth were over 10% lower with the rest in its lowest known form. RPBE's removal energies can be far below the others'. In one test each on Si, TiN and HfO₂, relaxing the slabs in RPBE at its own volume raised them by 1, 5 and 19% (up to 0.65 eV), which closed under a fifth of that difference. A second search, twice as hard and from another seed, ended over 0.05 eV a cell above or below the first in 3 of 78 plain overlayers, and in 33 of 76 rebuilt layers. Those 33 differed by a median 3% of the mean reaction energy (0.04 eV), and four by over 10%. On the same structures and one k-point, VASP differed from our DFT code by a mean 0.7% in both 173 reaction energies (0.01 eV) and 100 removal energies (0.03 eV).", "lowest_structure_in_r²SCAN+rVV10": "The added atoms lie on the surface, and break none of its back bonds. Still whole: 0 of the 2 HCl.", "reaction_energies_eV (negative is downhill)": [{"reaction": "HCl(g) → HCl(surface, split or whole)", "mean_from_the_starting_surface": {"r²SCAN+rVV10": -3.77, "RPBE": -3.04, "rev-vdW-DF2": -3.49, "HSE06": -3.57}, "methods_on_its_sign": "they agree", "mean_from_1_to_2_in_the_cell": {"r²SCAN+rVV10": -3.78, "RPBE": -3.05, "rev-vdW-DF2": -3.51, "HSE06": -3.58}}], "the_modified_layer": {"about": "All in r²SCAN+rVV10, as means over each group. For the surface's own atoms, two numbers are the values before and after the modification. Bonds are judged by distance. A back bond joins two of the starting surface's atoms, other than H and terminal groups, and counts as broken once it's 25% longer or another atom has gone into it. ICOHP (more negative for a stronger covalent bond, and not a bond energy) and the bond order ICOBI come from our DFT code's own, still provisional projection, and compare only between bonds of the same elements. Bader's charges are left out where their basins are in doubt. Löwdin's depend on the projection, and show only trends.", "added_atoms": [{"atoms": "2 Cl, bonded to 1 Si", "height_over_those_Å": 1.6, "Bader_charge_e": -0.79, "Löwdin_charge_e": -0.23, "Cl–Si": {"length_Å": 2.047, "ICOHP_eV": -7.81, "ICOBI": 0.89}}, {"atoms": "2 H, bonded to 1 N", "height_over_those_Å": 0.8, "Bader_charge_e": 0.41, "Löwdin_charge_e": 0.35, "H–N": {"length_Å": 1.014, "ICOHP_eV": -8.59, "ICOBI": 0.85}}], "lowest_and_highest_added_atom_over_the_starting_top_Å": [0.81, 1.2], "mean_distance_to_the_nearest_like_added_atom_Å": {"Cl": 7.59, "H": 7.59}, "the_surface's_atoms": [{"atoms": "2 N, bonded to 1 H of the added atoms", "rise_Å": 0.0, "Bader_charge_e": [-2.25, -1.97], "change_of_Löwdin_charge_e": 0.03, "back_bonds_an_atom": {"before": 2.0, "kept": 2.0}, "kept_back_bonds": {"to": "Si", "length_Å": [1.652, 1.749], "ICOHP_eV": [-10.5, -8.3], "ICOBI": [1.222, 0.867]}}, {"atoms": "2 Si, bonded to 1 Cl of the added atoms", "rise_Å": 0.25, "Bader_charge_e": [3.05, 3.15], "change_of_Löwdin_charge_e": -0.07, "back_bonds_an_atom": {"before": 3.0, "kept": 3.0}, "kept_back_bonds": {"to": "N", "length_Å": [1.696, 1.764], "ICOHP_eV": [-9.23, -7.71], "ICOBI": [1.03, 0.793]}}], "broken_back_bonds_in_the_cell": 0}, "levels_eV": {"about": "The edges are the highest filled and lowest empty levels on the mesh, from the vacuum over the top face. The whole slab's are often states of its untreated back, so the upper half's take only levels with a third or more of their weight above about the starting slab's middle, and can jump by 1 eV or more as a level crosses that share. They are a thin slab's, which may be surface states, and aren't the bulk's ionisation energy or electron affinity.", "edges": {"r²SCAN+rVV10": {"before": {"whole_slab": [-6.38, -3.11], "upper_half": [-6.38, -3.11]}, "after": {"whole_slab": [-6.04, -2.79], "upper_half": [-6.04, -2.79]}}, "HSE06": {"before": {"whole_slab": [-6.97, -2.82], "upper_half": [-6.97, -2.82]}, "after": {"whole_slab": [-6.64, -2.51], "upper_half": [-6.64, -2.51]}}}, "rise_of_the_vacuum_level_over_the_held_atoms'_potential": {"r²SCAN+rVV10": -0.4, "RPBE": -0.38, "rev-vdW-DF2": -0.4, "HSE06": -0.39}}, "other_structures": {"others_that_r²SCAN+rVV10_relaxed_to_within_0.01_to_0.2_eV_a_cell": 0, "some_with_other_sites_or_bonds (which needn't be the next lowest)": [{"r²SCAN+rVV10_energy_above_this_one_eV_a_cell": 0.92, "added_atoms": "2 Cl bonded to 1 Si; 2 H bonded to 1 N. Broken bonds of the surface's own: 1."}]}, "structure": {"about": "Relaxed in r²SCAN+rVV10, in Cartesian Å, and without its 60 deepest atoms.", "cell": [[13.158, 0.0, 0.0], [-6.579, 11.395, 0.0], [0.0, 0.0, 27.0]], "added": ["Cl 6.80 0.89 10.69", "Cl 6.81 8.50 10.69", "H 2.73 11.30 10.29", "H -3.86 7.50 10.29"], "others": ["N -3.69 8.10 9.49", "N 2.84 4.27 9.49", "N 9.47 0.50 9.49", "Si 7.98 1.39 9.09", "Si -5.17 8.98 9.09", "N 5.92 5.50 9.03", "N -0.64 1.72 9.02", "N -0.64 9.30 9.01", "N -4.82 10.66 8.96", "N 8.32 3.06 8.96", "N 1.76 6.88 8.96", "Si 4.40 4.40 8.88", "Si -2.10 8.21 8.84", "Si 11.05 0.63 8.84", "Si 1.67 5.18 8.83", "N -1.05 6.85 8.72", "N 5.52 10.68 8.69", "N 5.51 3.08 8.68", "Si 6.99 4.19 8.60", "Si 0.45 0.41 8.60", "Si 0.44 8.00 8.59", "N -2.17 4.00 7.80", "N 4.40 0.20 7.79", "N 4.41 7.80 7.79", "Si -1.26 5.51 7.64", "Si 5.32 1.72 7.63", "Si 5.33 9.31 7.63", "N 0.41 4.92 7.62", "N 6.97 1.12 7.62", "N 6.98 8.72 7.62", "Si 9.26 3.64 7.58", "Si -3.89 11.23 7.58", "Si 5.38 6.33 7.57", "Si 2.71 7.46 7.56", "Si -1.20 10.15 7.55", "Si -1.20 2.55 7.55", "N 8.20 5.00 7.52", "N 1.63 8.81 7.51", "N 1.63 1.20 7.51", "N -2.42 8.92 7.33", "N 10.73 1.34 7.32", "N 4.17 5.12 7.31", "N -1.84 6.25 6.15", "N 4.72 10.05 6.14", "N 4.72 2.44 6.14", "Si 8.02 5.97 6.12", "Si 1.45 2.17 6.12", "Si 1.45 9.78 6.11", "N 6.33 6.28 6.10", "N -0.25 10.07 6.10", "N -0.24 2.49 6.10", "N 2.18 6.57 6.10", "N 8.77 2.77 6.10", "Si 7.80 1.32 6.09", "N -4.38 10.36 6.09", "N 8.81 7.50 6.09", "N 2.22 11.31 6.09", "Si 7.81 8.91 6.09", "N 2.23 3.71 6.09", "Si 3.92 4.01 6.07", "Si 10.48 0.21 6.07", "Si -2.67 7.81 6.07", "Si 1.23 5.11 6.06"]}, "run_times": ["r²SCAN+rVV10 relaxation of the starting surface in our DFT code, with other functionals' single points, 2 runs (123 atoms): 472 to 1,099 s each on 16 vCPUs (AMD EPYC, Intel Xeon).", "r²SCAN+rVV10 relaxations of a gas in our DFT code, with other functionals' single points (2 atoms): 291 s on 8 vCPUs (AMD EPYC).", "relaxations with the treatment undone, on the learned potential PET-MAD-S (1.6): 40 s on 16 vCPUs (Intel Xeon 6975P-C).", "HSE06 single points in our DFT code, from r²SCAN+rVV10's states, 2 runs (123 to 127 atoms): 32 to 36 s each on one H100.", "basin hopping on the learned potentials PET-MAD-XS and PET-MAD-S (1.6), 3 runs (127 atoms): 1,145 to 1,674 s each on 16 vCPUs (AMD EPYC, Intel Xeon).", "r²SCAN+rVV10 relaxations of a coverage's candidates in our DFT code, with other functionals' single points (127 atoms): 1,491 s on 16 vCPUs (AMD EPYC).", "relaxations with a learned potential, and not DFT, 2 runs (127 atoms): 1 s each on one shared H100.", "a look for atoms to remove, on the learned potential PET-MAD-S (1.6): 3 s on 16 vCPUs (Intel Xeon)."]}